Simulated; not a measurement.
{"formula": "CaLaAuGa", "space_group": "F-43m", "property": "plasma frequency and Fermi velocity", "method": {"name": "r²SCAN", "program": "The DFT code and BoltzTraP2 26.3.1", "known_error": "In our tests on 28 metals, its plasma frequencies missed the measured ones by 13% in the median and were mostly too high, most of all in the magnets Fe and FeSn, at 1.7 and 2.6 times the measured."}, "notes": ["BoltzTraP2 interpolated the bands from 195 irreducible k-points. The sums over the Fermi surface are at 300 K, without spin–orbit coupling. The plasma frequency is Drude's, unscreened. All electrons are taken to have one mean free path λ, which isn't calculated. Correlations that make electrons heavier are left out."], "structure": {"cell": {"a": 7.422}, "sites": [["Ca", "4a", 0, 0, 0], ["La", "4b", 0.5, 0.5, 0.5], ["Au", "4c", 0.25, 0.25, 0.25], ["Ga", "4d", 0.75, 0.75, 0.75]], "relaxed_in": "r²SCAN", "starting_structure": "a calculated one from the Alexandria database"}, "values": {"plasma_frequency_eV": 4.81, "rms_fermi_velocity_1e5_m_per_s": 5.66, "resistivity_times_mean_free_path_1e-16_ohm_m2": 13.4}, "ground_state": {"method": "r²SCAN", "program": "dft", "energy_above_hull_meV_per_atom": 67, "magnetic_order": "none"}, "notes_on_the_results": {"notes": ["On their own k-mesh, these sums have 0.71 states per eV and atom at the Fermi level."]}, "run_times": {"this_property": ["r²SCAN single point with band energies, 5 runs (4 atoms, 432 k-points): from 9 s (bands at 35 k-points) to 43 s (bands at 320 k-points) on 4 vCPUs (Intel Xeon), summing to 2.1 min.", "BoltzTraP2, band interpolation and Boltzmann transport, 3 runs (4 atoms): from 6 s (3 bands, 73 irreducible k-points) to 7 s (4 bands, 195 irreducible k-points) on 4 vCPUs (AMD EPYC), summing to 20 s.", "Together these used 9.6 vCPU-minutes."]}}